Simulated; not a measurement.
{"formula": "Ni5(PO4)4", "space_group": "P-1", "property": "orbital make-up of the electronic states", "method": {"name": "r²SCAN+U (U = 2.4 eV on Ni), with Löwdin's projections of the states", "program": "our DFT code", "known_error": "In our tests on eleven compounds of Cr to Ni, VASP's U, which acts on other orbitals than our DFT code's, gave the d states 1 to 9 points more of the valence edge, in one made the lowest empty state another band's, and moved the d states' centre up by up to 0.4 eV and the anion's p down by up to 0.6 in the five where those were compared, while another choice of orbitals often changes a share by 10 to 60% of itself."}, "notes": ["Our DFT code projects the states on free atoms' orbitals, made orthogonal by Löwdin's method, and our own script averages over energy, so counts and shares are approximate.", "A shell's centre is the mean energy of the middle 80% of its filled states, over all its element's atoms, and its marks are the means around their 10% and 90% points. Its count includes its share of the bonds, so a formally empty shell has one too.", "What a shell has below the lowest energy that is counted, as in the 2s bands of N, O and F, is left out, so its count can be short.", "Energies are from the valence-band top, and states are counted down to −12 eV. A shell may have gaps between its marks, so its centre is a mean and needn't be a level. Weight in a distant band can pull a mark far out, and the centre too.", "The U lowers the filled states of the shell that it acts on and raises the empty ones, so these figures depend on its size.", "The shares of the highest filled and the lowest empty state are means over any states that are degenerate with them. Those within 0.3 eV can differ, since a flatter band nearby can outweigh that state.", "The rest of the states lies in shells that aren't named, such as most elements' outer s, or in no orbital, as between the atoms. Most metals' empty p shells aren't projected on, so their neighbours' counts and shares take in part of that weight.", "The remaining notes are on the crystal's structure and ground state.", "In our tests on oxides of divalent Mn or Ni, the gap in r²SCAN with a U was mostly too narrow, by up to 1.8 eV.", "r²SCAN+U can choose the wrong magnetic order, or give one to a crystal that really has none."], "caution": "The crystal's structure or ground state is in some doubt; see the notes after the results.", "values": {"filled_shells": {"Ni 3d": {"electrons_per_atom": 8.1, "centre_eV": -2.85, "lower_mark_eV": -5.6, "upper_mark_eV": -1.0}, "P 3p": {"electrons_per_atom": 1.0, "centre_eV": -5.4, "lower_mark_eV": -6.9, "upper_mark_eV": -2.2}, "O 2p": {"electrons_per_atom": 5.1, "centre_eV": -3.35, "lower_mark_eV": -7.0, "upper_mark_eV": -0.7}}, "shares_within_0.3_eV_of_the_valence_band_top_percent": {"O 2p": 76, "Ni 3d": 22, "P 3p": 1, "the rest": 2}, "shares_within_0.3_eV_of_the_conduction_band_bottom_percent": {"O 2p": 69, "Ni 3d": 28, "P 3p": 1, "the rest": 2}, "shares_of_the_highest_filled_state_percent": {"O 2p": 76, "Ni 3d": 22, "P 3p": 1, "the rest": 2}, "shares_of_the_lowest_empty_state_percent": {"O 2p": 68, "Ni 3d": 29, "P 3p": 1, "the rest": 3}}, "structure": {"cell": {"a": 4.949, "b": 7.874, "c": 8.023, "alpha": 110.94, "beta": 91.7, "gamma": 100.18}, "sites": [["Ni", "1a", 0, 0, 0], ["Ni", "2i", 0.1018, 0.2401, 0.7641], ["Ni", "2i", 0.3506, 0.5883, 0.3191], ["P", "2i", 0.1512, 0.2073, 0.4283], ["P", "2i", 0.3765, 0.7009, 0.9712], ["O", "2i", 0.0825, 0.0268, 0.2666], ["O", "2i", 0.088, 0.7552, 0.4477], ["O", "2i", 0.2177, 0.6704, 0.1267], ["O", "2i", 0.253, 0.8285, 0.9044], ["O", "2i", 0.2646, 0.37, 0.3798], ["O", "2i", 0.3107, 0.2192, 0.9625], ["O", "2i", 0.353, 0.1836, 0.5722], ["O", "2i", 0.3486, 0.5064, 0.8234]], "relaxed_in": "r²SCAN+U (U = 2.4 eV on Ni)", "starting_structure": "a calculated one from the Materials Project"}, "ground_state": {"method": "r²SCAN+U", "program": "our DFT code", "energy_above_hull_meV_per_atom": 76, "magnetic_order": "antiferromagnetic"}, "notes_on_the_results": {"notes": ["The remaining notes are on the crystal's structure and ground state.", "The electrons with a U may settle in several states, and this is the lowest that a search found in this cell."]}, "run_times": {"this_property": ["Our DFT code, r²SCAN+U single point with density of states (50 atoms, 4×4×4 k-mesh, 448-point k-mesh for the density of states, spin-polarised): 12 min on 16 vCPUs (AMD EPYC)."]}}